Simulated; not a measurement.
{"formula": "La2MgRuO6", "space_group": "R-3", "property": "surface energy and band edges", "of": {"face": "(1 0 -1 1)", "terminations": ["O, with LaO at 0.34 Å, O at 0.69 Å and Ru at 1.48 Å beneath it as cut", "Mg, with O at 0.82 Å beneath it as cut"]}, "method": {"name": "r²SCAN on a slab, with HSE06 for the band edges that are marked so", "program": "dft", "known_error": "Magnets with a gap are untested, and on ten faces of other crystals ionisation energies were on average 0.8 eV too low in r²SCAN and 0.4 eV off in HSE06, and up to 1.7 and 1.1 too low."}, "notes": ["The slab was started in the crystal's magnetic order, and no other was tried at the face.", "The moments are sizes, for each element's outermost atoms, however deep those lie. Each is within a sphere whose radius is about 0.4 of its atom's shortest bond, so a change in that bond at the face changes the value by that alone.", "The cut breaks 15.0 La–O (2.41 to 2.79 Å) and 11.3 Mg–O (2.04 Å) bonds per nm², for the two new faces together.", "The slab's two sides differ, so its energy and stress are their means, and any pair of numbers is in the order of the terminations.", "The slab's atoms weren't shaken in DFT, so any distortion that orders the orbitals at the face may have been missed. In our tests with a U on six faces whose ions have a choice of orbitals, shaking lowered two surface energies, by 12 and 23%.", "The slab is bare and stoichiometric. A learned potential (PET-OMat) chose its cut and starting positions, from which r²SCAN relaxed it, with its middle held. A reconstruction may have been missed.", "The remaining notes are on the crystal's structure and ground state.", "r²SCAN can choose the wrong magnetic order, or give one to a crystal that really has none."], "caution": "Some of these results are doubtful; see the notes after them.", "values": {"mean_surface_energy_J_per_m2": 1.71, "ionisation_energy_eV": [3.56, 2.04], "electron_affinity_eV": [3.14, 1.61], "ionisation_energy_hse06_eV": [4.05, 3.02], "electron_affinity_hse06_eV": [2.14, 1.12], "mean_tensile_surface_stress_averaged_over_directions_N_per_m": -0.9, "outer_atoms_move_out_from_slab_middle_A": [{"O": -0.28}, {"Mg": -0.27}], "moment_within_spheres_of_topmost_atoms_μB": [{"Ru": 1.42}, {"Ru": 0.67}], "their_moment_within_spheres_in_the_crystal_μB": [{"Ru": 1.15}, {"Ru": 1.15}]}, "structure": {"cell": {"a": 5.667, "c": 13.215}, "sites": [["La", "6c", 0, 0, 0.2521], ["Mg", "3a", 0, 0, 0], ["Ru", "3b", 0, 0, 0.5], ["O", "18f", 0.0034, 0.4265, 0.2484]], "relaxed_in": "r²SCAN", "starting_structure": "a calculated one, made by putting other elements into a structure from the Materials Project or the Crystallography Open Database and relaxing it with the learned potential PET-OMat", "slab": {"atoms": 50, "thickness_A": 23.0, "surface_cell": {"a": 5.49, "b": 5.49, "gamma": 117.8}}}, "ground_state": {"method": "r²SCAN", "program": "dft", "energy_above_hull_meV_per_atom": 7, "magnetic_order": "ferromagnetic"}, "notes_on_the_results": {"notes": ["HSE06 was run on a mesh that is coarse for a slab with no gap, so its band edges are less sure.", "HSE06 changes the step in potential across the face by 0.5 eV, far more than usual, so its band edges are less sure.", "The surface stress isn't converged with thickness: a thinner slab gives -0.4 N/m.", "Another cut of this face gives 1.78 J/m².", "Another cut of this face, which the learned potential puts about as low or lower, wasn't calculated to the end or failed a check.", "The remaining notes are on the crystal's structure and ground state.", "The crystal lies 7 meV per atom above another structure of this formula, one from our own calculations in space group P2_1/c.", "Without a U, the gap in r²SCAN of a compound with moments on an open d shell can be several times too narrow.", "The ground state leaves out spin–orbit coupling, which is strong on Ru, and can change or remove the moments, and with them the order and any gap."]}, "run_times": {"this_property": ["The learned potential PET-OMat, first guess at the structure, which DFT may not use (10 atoms): 8 s on 4 vCPUs (AMD EPYC).", "The learned potential PET-OMat, screening and relaxations of candidate slabs, 3 runs (at most 96 atoms): from 1.8 min (1 face) to 3.9 min (13 faces) on 16 vCPUs, summing to 7.5 min.", "r²SCAN relaxation in a fixed cell, 14 runs (spin-polarised, cell with vacuum): from 41 s (30 atoms, 16 k-points, 10 steps) to 8.0 min (50 atoms, 49 k-points, 9 steps) on 16 vCPUs, summing to 46 min.", "r²SCAN single point, 24 runs (spin-polarised): from 15 s (10 atoms, 260 k-points) to 13 min (100 atoms, 60 k-points, cell with vacuum) on 16 vCPUs (AMD EPYC), summing to 49 min.", "r²SCAN single point, 2 runs (10 atoms, spin-polarised): 28 s (200 k-points) and 39 s (288 k-points) on 4 vCPUs (AMD EPYC).", "r²SCAN single point with band energies, 4 runs (spin-polarised, cell with vacuum): from 2.7 min (50 atoms, 100 k-points, bands at 14 k-points) to 8.2 min (100 atoms, 15 k-points, bands at 22 k-points) on 16 vCPUs, summing to 22 min.", "r²SCAN single point with band energies, 2 runs (10 atoms, bands at 1 k-point, spin-polarised): 9 s (4×4×4 k-mesh) and 13 s (162 k-points) on 4 vCPUs (AMD EPYC).", "HSE06 single point with band energies (10 atoms, 4×4×4 k-mesh, bands at 2 k-points, spin-polarised): 29 s on 16 vCPUs (AMD EPYC).", "HSE06 single point, 5 runs (spin-polarised, cell with vacuum): from 3.1 min (30 atoms, 16 k-points) to 16 min (60 atoms, 12 k-points) on 16 vCPUs (AMD EPYC), summing to 35 min.", "Together these used 43 vCPU-hours.", "These runs were for 6 cuts of its faces together."]}}